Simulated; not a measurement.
{"formula": "LiTlSnTe2", "space_group": "C2/m", "property": "refractive index and optical absorption", "method": {"name": "r²SCAN+rVV10 by independent particles, moved to HSE06's gap, without excitons, local fields, phonons or spin–orbit coupling", "program": "dft", "known_error": "In our tests on 54 crystals with direct gaps over 1.2 eV, it missed the refractive index measured below the gap by 3% on average, while Abbe numbers were about a quarter too high, and absorption near the edge was often only half the measured."}, "notes": ["If p, d or f levels of Tl and Te form a band edge, spin–orbit coupling mixes them, which can brighten a weak or forbidden transition, though not one that parity forbids, and can shrink the spread between polarisations.", "Coordinates of k are in the reciprocal axes of the conventional cell.", "The remaining notes are on the crystal's structure and ground state.", "Without spin–orbit coupling, a narrow gap in r²SCAN+rVV10 of a compound of Sb, Te, Hg or Tl can be too wide as well as too narrow.", "With spin–orbit coupling a gap in r²SCAN+rVV10 is usually too narrow, so it needn't be nearer the real one than the gap without."], "caution": "Some of these results are doubtful; see the notes after them.", "structure": {"cell": {"a": 17.018, "b": 4.451, "c": 10.377, "beta": 126.42}, "sites": [["Li", "4i", 0.0652, 0, 0.1846], ["Tl", "4i", 0.1964, 0, 0.6599], ["Sn", "4i", 0.4095, 0, 0.2164], ["Te", "4i", 0.1413, 0, 0.0082], ["Te", "4i", 0.3799, 0, 0.6276]], "relaxed_in": "r²SCAN+rVV10", "starting_structure": "a calculated one from the Alexandria database"}, "values": {"refractive_index_at_long_wavelengths": 3.39, "electronic_permittivity": 11.5, "refractive_index_at_589_nm": 4.25, "refractive_index_at_589_nm_by_polarisation": {"at 3° from c": 3.69, "along b": 4.37, "nearly perpendicular to the bc plane": 4.67}, "birefringence_at_long_wavelengths": 0.316, "birefringence_at_589_nm": 0.985, "abbe_number": null, "onset_of_direct_absorption_at_1_per_μm_eV": 1.35, "onset_above_band_gap_eV": 0.53, "onset_of_direct_absorption_at_10_per_μm_eV": 1.87, "direct_absorption_at_589_nm_per_μm": 22, "efficiency_of_an_ideal_solar_cell_0.5_μm_thick_by_direct_absorption_percent": 16.5}, "ground_state": {"method": "r²SCAN+rVV10", "program": "dft", "energy_above_hull_meV_per_atom": 54, "magnetic_order": "none"}, "notes_on_the_results": {"notes": ["Every transition is moved up by 0.26 eV, which makes the least direct gap 1.29 eV, as in HSE06. The band gap in HSE06 is 0.82 eV, and without phonons nothing is absorbed between the two.", "The transition across r²SCAN+rVV10's least direct gap, at a point near k = (0.57, 0, −0.4), is weak: its Kane energy 2|p|²/m is 0.94 eV, as a mean over polarisations. The first transition at that point whose mean Kane energy is 1 eV or more lies 1.60 eV higher.", "Some polarisation reaches 1 per μm at 1.30 eV, and at 1.60 eV all of them do, a spread of 0.29 eV. The first polarisation lies at 13° from a and the last along b, 90° apart.", "Up to 8 eV, the mean ε₂, smoothed by 0.1 eV, has peaks of 15 at 3.1 eV and 15 at 3.8 eV.", "Light of 589 nm lies above the direct gap, so the index there is the real part of a complex one, which we haven't tested and which can change fast with the wavelength. The mean index doesn't rise from 656 nm to 486, where it is 4.54 and 3.86, so it has no Abbe number.", "Sunlight (AM1.5G) offers 53.2 mA/cm² above the band gap of 0.82 eV, of which a film 500 nm thick on a mirror, with no reflection at its front, absorbs 34.2 by direct transitions. With only the radiative loss of a perfect absorber with that gap, a film's efficiency would be 16.5%. With so indirect a gap a real film also absorbs with a phonon's help, as silicon does, and could be far more efficient.", "Spin–orbit coupling, which is left out, narrows the least direct gap by 0.19 eV, and may move the onsets by as much.", "The onsets share the error of HSE06's gap. In our tests on 27 semiconductors to which it gave under 1 eV, HSE06 missed the measured gap by 0.2 eV on average."]}, "run_times": {"this_property": ["HSE06 single point with band energies (10 atoms, 54 k-points, bands at 8 k-points): 35 s on 16 vCPUs (Intel Xeon).", "r²SCAN+rVV10 single point with independent-particle optics (10 atoms, 120 k-points, 118 bands, k·p interpolation between the k-points): 23 s on 16 vCPUs (Intel Xeon).", "r²SCAN+rVV10 single point with independent-particle optics (10 atoms, 120 k-points, 1 k-point for the optics, 17 empty bands): 20 s on 16 vCPUs (Intel Xeon).", "Together these used 21 vCPU-minutes."]}}